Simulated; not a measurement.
{"formula": "CuWO4", "space_group": "P-1", "property": "effective masses", "method": {"name": "r²SCAN without spin–orbit coupling or phonons, as the bare bands' conductivity masses, averaged over each edge's carriers at 300 K", "program": "The DFT code and BoltzTraP2 26.3.1"}, "notes": ["A carrier's mass is the harmonic mean over directions.", "The distance to the next band is the least at one k-point, among the states within 0.1 eV of the edge.", "Spin–orbit coupling on its heavy atoms can change the masses markedly.", "The moments are held in their order, which a real crystal may have lost at 300 K. Another order, even of nearly the same energy, can halve or double a heavy mass.", "The remaining notes are on the crystal's structure and ground state.", "r²SCAN can choose the wrong magnetic order, or give one to a crystal that really has none."], "caution": "Some of these results are doubtful; see the notes after them.", "structure": {"cell": {"a": 4.721, "b": 4.873, "c": 5.872, "alpha": 87.89, "beta": 82.12, "gamma": 87.03}, "sites": [["Cu", "2i", 0.0066, 0.2471, 0.3448], ["W", "2i", 0.4779, 0.2551, 0.8278], ["O", "2i", 0.2348, 0.9038, 0.3806], ["O", "2i", 0.249, 0.4298, 0.6492], ["O", "2i", 0.2836, 0.9482, 0.9104], ["O", "2i", 0.2852, 0.4295, 0.1202]], "relaxed_in": "r²SCAN", "starting_structure": "a measured one from the Crystallography Open Database"}, "values": {"electron_mass_mₑ": 6.9, "electron_masses_by_direction_mₑ": {"at 15° from the normal to the ac plane": 3.8, "at 41° from the normal to the bc plane": 7.3, "at 41° from a": 28}, "electron_density_of_states_mass_mₑ": 10, "effective_density_of_conduction_states_at_300_K_per_cm3": 8e+20, "distance_to_the_next_conduction_band_of_its_spin_eV": 0.0, "hole_mass_mₑ": 6.7, "hole_masses_by_direction_mₑ": {"at 14° from c": 3.7, "at 25° from the normal to the bc plane": 7.9, "at 23° from the normal to the ac plane": 21}, "hole_density_of_states_mass_mₑ": 9.0, "effective_density_of_valence_states_at_300_K_per_cm3": 6.7e+20, "distance_to_the_next_valence_band_of_its_spin_eV": 0.03}, "ground_state": {"method": "r²SCAN", "program": "dft", "energy_above_hull_meV_per_atom": 4, "magnetic_order": "antiferromagnetic"}, "notes_on_the_results": {"notes": ["The gap of these bands, 1.27 eV, is well under HSE06's, 3.52, but HSE06 can overstate the gaps of such compounds, so either may be the nearer.", "The magnetic cell is twice as large as the crystal's primitive cell. That folds the bands, so the next band can be the same one, brought from another wavevector.", "The remaining notes are on the crystal's structure and ground state.", "Without a U, the gap in r²SCAN of a compound with moments on an open d shell can be several times too narrow."], "on_the_method": {"known_error": "We have no test on magnets or on bands as narrow as its electrons' and holes', whose masses depend strongly on the functional, and whose real carriers often hop as small polarons."}}, "run_times": {"this_property": ["r²SCAN single point with band energies, 6 runs (24 atoms, 160 k-points, spin-polarised): from 24 s (bands at 2 k-points) to 2.0 min (bands at 320 k-points) on 16 vCPUs, summing to 6.8 min.", "BoltzTraP2, band interpolation and Boltzmann transport (24 atoms, 12 bands, 402 irreducible k-points): 11 s on 4 vCPUs (AMD EPYC).", "Together these used 1.8 vCPU-hours."]}}